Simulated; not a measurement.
{"formula": "Hg2GeSe4", "space_group": "I-4", "property": "band gap under pressure", "method": {"name": "r²SCAN+rVV10, from cells of slightly less and more volume with the shape and atoms relaxed, at 0 K", "program": "dft", "known_error": "In our tests of r²SCAN on nine mostly stiff crystals without moments, the gap's dE/d ln V was on average 1.0 eV from the measured one and its dE/dP 7 meV per GPa, though a soft crystal's error per GPa can be many times that."}, "notes": ["The slopes leave out spin–orbit coupling, which can change them.", "The remaining notes are on the crystal's structure and ground state.", "Without spin–orbit coupling, a narrow gap in r²SCAN+rVV10 of a compound of Sb, Te, Hg or Tl can be too wide as well as too narrow.", "With spin–orbit coupling a gap in r²SCAN+rVV10 is usually too narrow, so it needn't be nearer the real one than the gap without."], "caution": "Some of these results are doubtful; see the notes after them.", "values": {"gap_slope_with_pressure_meV_per_GPa": 4.2, "gap_slope_with_log_volume_eV": -0.16, "least_direct_gap_slope_with_log_volume_eV": -0.16, "hydrostatic_bulk_modulus_GPa": 38.1}, "structure": {"cell": {"a": 5.723, "c": 11.285}, "sites": [["Hg", "2a", 0, 0, 0], ["Hg", "2c", 0, 0.5, 0.25], ["Ge", "2b", 0, 0, 0.5], ["Se", "8g", 0.1909, 0.2611, 0.632]], "relaxed_in": "r²SCAN+rVV10", "starting_structure": "a measured one from the Crystallography Open Database"}, "ground_state": {"method": "r²SCAN+rVV10", "program": "dft", "energy_above_hull_meV_per_atom": 0, "band_gap_eV": 0.77, "band_gap_with_spin_orbit_eV": 0.66, "magnetic_order": "none"}, "notes_on_the_results": {"notes": ["With 2% less and more volume (steps of 0.02 in ln V), and the shape and atoms relaxed, the pressure changes by +0.81 and −0.72 GPa, which is a bulk modulus of 38.1 GPa. Each 1% of volume changes a by 0.24% and c by 0.52%.", "The r²SCAN+rVV10 gap changes by +3 meV when squeezed and by −3 meV when stretched, so dE/d ln V is −0.16 eV and dE/dP is 4.2 meV per GPa.", "The gap stays direct, so the least direct gap has nearly the same slope.", "A slope of under 1 eV in the volume is within the method's error, so even its sign is unsure.", "The remaining notes are on the crystal's structure and ground state.", "An estimate puts this formula's other structure higher. It rests on a stored DFT result in the DFT code's r²SCAN, shifted by a fit to the scale of the DFT code's r²SCAN+rVV10. Only the shift depends on a structure that a learned potential relaxed."]}, "run_times": {"this_property": ["r²SCAN+rVV10 relaxation in a fixed cell, 5 runs (7 atoms, 200 k-points): from 8 s (1 step) to 16 s (4 steps) on 16 vCPUs (AMD EPYC), summing to 63 s.", "r²SCAN+rVV10 single point with band energies, 3 runs (7 atoms, 128 k-points, bands at 44 k-points): 17 to 18 s each on 4 vCPUs (AMD EPYC), summing to 52 s.", "Together these used 20 vCPU-minutes."]}}